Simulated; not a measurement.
{"formula": "CdZnS2", "space_group": "Pmc2_1", "property": "Pockels effect", "method": {"name": "r²SCAN perturbation theory for χ⁽²⁾, the Raman tensors, the Born charges and the vibrations at Γ, in a clamped cell at 0 K and at low optical frequency", "program": "The DFT code, with our own scripts for combining those by Veithen, Gonze and Ghosez's formula", "known_error": "In our tests on ten bulk crystals with gaps over 1.5 eV in r²SCAN, a main entry was typically 16% from the measured one and 0.6 to 1.3 times it, but three or four times off against films of AlN and GaN, and other entries were rougher."}, "notes": ["r is in Voigt's notation, with x, y and z along a, b and c. Symmetry gives the entries that aren't listed, and all change sign in the inverted crystal.", "Each largest value is over all polarisations of the light and directions of the field. The field's sense, which isn't given, is the one that makes r positive, and its parts' signs follow that.", "A field E changes the refractive index n by −n³rE/2.", "The remaining notes are on the crystal's structure and ground state.", "The gap in r²SCAN is typically 20 to 30% too narrow, by our tests."], "values": {"largest_r_pm_per_V": 2.7, "largest_n3r_pm_per_V": 34.9, "largest_n3r_over_the_permittivity_along_the_field_pm_per_V": 3.82, "of_the_largest_r": {"light_polarised": "along c", "field": "along c", "electrons_part_pm_per_V": 1.83, "ions_part_pm_per_V": 0.87, "clamped_permittivity_along_the_field": 9.14, "vibrations_that_give_most": [{"frequency_cm-1": 245, "part_pm_per_V": 0.43, "kinetic_energy": "75% on S, 15% on Zn and 10% on Cd"}, {"frequency_cm-1": 93, "part_pm_per_V": 0.16, "kinetic_energy": "54% on Zn, 34% on Cd and 12% on S"}, {"frequency_cm-1": 295, "part_pm_per_V": 0.15, "kinetic_energy": "96% on S"}]}, "r_pm_per_V": {"r33": -2.7, "r23": 1.47, "r42": 1.28, "r51": 1.18, "r13": 1.09}, "electrons_parts_pm_per_V": {"r33": -1.83, "r23": 0.89, "r42": 0.88, "r51": 0.65, "r13": 0.68}, "ions_parts_pm_per_V": {"r33": -0.87, "r23": 0.58, "r42": 0.41, "r51": 0.53, "r13": 0.41}, "refractive_indices_for_light_polarised": {"along a": 2.31, "along b": 2.331, "along c": 2.346}}, "structure": {"cell": {"a": 3.951, "b": 6.937, "c": 6.516}, "sites": [["Cd", "2a", 0, 0.1718, 0], ["Zn", "2b", 0.5, 0.338, 0.4961], ["S", "2a", 0, 0.1803, 0.3903], ["S", "2b", 0.5, 0.3533, 0.8548]], "relaxed_in": "r²SCAN", "starting_structure": "a calculated one from the Alexandria database"}, "ground_state": {"method": "r²SCAN", "program": "dft", "energy_above_hull_meV_per_atom": 13, "magnetic_order": "none"}, "notes_on_the_results": {"notes": ["The electrons' response keeps r²SCAN's own gap, which is about 2.0 eV on its k-mesh, though a mesh can miss the band edges. The cell is clamped, as above its acoustic resonances, so the part that a piezoelectric strain adds is left out.", "The product n³r is largest for about the same light and field as r.", "The ratio of n³r to the clamped permittivity along the field is largest for about the same light and field as r."]}, "run_times": {"this_property": ["r²SCAN DFPT Raman tensors and χ⁽²⁾ with their ground state (8 atoms, 96 k-points, 539-point k-mesh for the density and further k-points of its own for the field's response): 2.9 min on 16 vCPUs (AMD EPYC).", "r²SCAN DFPT Γ-point phonons, permittivity and Born charges with their ground state (8 atoms, 90 k-points, further k-points of its own for the field's response): 36 s on 16 vCPUs (AMD EPYC).", "Together these used 56 vCPU-minutes."]}}